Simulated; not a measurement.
{"formula": "PaO2", "space_group": "Fm-3m", "property": "electron–phonon coupling and superconductivity", "method": {"name": "Harmonic phonons and their coupling to the electrons by linear response in r²SCAN, without spin–orbit coupling, and then the isotropic Eliashberg equations, with an assumed μ* of 0.13, the conventional value (arXiv:cond-mat/9604124), which we take at the phonons' root mean square energy", "program": "dft", "known_error": "In our tests on 39 superconductors it gave 0.3 to 5.5 times the measured transition temperature, and typically 1.3 times, on 20 its λ was typically 1.5 times the value inferred from experiment, and a few metals that hardly superconduct, or don't, got transitions of up to 12 K, but no crystal in those tests has f electrons among its bands."}, "notes": ["The mesh of phonons stands for a supercell 12 Å wide. The electrons' smearing of 0.4 eV, with which the phonons were calculated, can hide a weak charge-density wave. For the sums over the Fermi surface, the phonons and their coupling were interpolated onto a much denser mesh.", "r²SCAN treats the f electrons of Pa as ordinary band electrons, which is wrong where they are nearly localised. Their repulsion, which is left out, makes them heavier, and can break pairs or bind them without phonons, so the real heat capacity and transition may be quite different. Spin–orbit coupling is left out, which may matter with Pa.", "A transition temperature of zero means that none was found down to 0.1 K.", "Our own script gets the gap at 0 K, which is Δ and not 2Δ, from the isotropic transition by Mitrović's fit, the coherence length from that gap, and the penetration depth from λ and the plasma energy, as means over directions for a crystal without defects.", "The remaining notes are on the crystal's structure and ground state.", "Few compounds of Pa have been made, so a missing competing phase is likelier than usual."], "caution": "Some of these results are doubtful; see the notes after them.", "values": {"electron_phonon_coupling_lambda": 0.37, "lambda_by_the_element_that_moves": {"Pa": 0.1, "O": 0.27}, "three_lowest_branches_share_of_lambda_percent": 27, "most_strongly_coupled_share_of_the_zone_that_gives_half_of_lambda_percent": 41, "superconducting_temperature_K": 0.31, "superconducting_temperature_at_other_mu_star_K": {"0.10": 0.9, "0.16": 0}, "superconducting_temperature_anisotropic_K": 0.32, "superconducting_temperature_by_mcmillans_formula_K": 0.36, "superconducting_temperature_by_allen_and_dynes_formula_K": 0.37, "superconducting_gap_meV": 0.047, "london_penetration_depth_nm": 73, "coherence_length_nm": 930, "sommerfeld_coefficient_with_phonon_enhancement_mJ_per_K2_per_mol_of_formula_units": 6.1, "states_of_both_spins_at_fermi_level_per_eV_per_atom": 0.63, "plasma_energy_eV": 3.2, "root_mean_square_fermi_speed_1e6_m_per_s": 0.28, "coupling_weighted_logarithmic_mean_phonon_energy_meV": 35, "coupling_weighted_root_mean_square_phonon_energy_meV": 41, "lambda_times_mean_square_phonon_energy_meV2": 630, "phonon_energy_below_which_half_of_lambda_lies_meV": 44, "highest_phonon_energy_meV": 64}, "structure": {"cell": {"a": 5.437}, "sites": [["Pa", "4a", 0, 0, 0], ["O", "8c", 0.25, 0.25, 0.25]], "relaxed_in": "r²SCAN", "starting_structure": "a measured one from the Crystallography Open Database"}, "ground_state": {"method": "r²SCAN", "program": "dft", "energy_above_hull_meV_per_atom": 0, "magnetic_order": "none"}, "notes_on_the_results": {"notes": ["The anisotropic transition temperature is from equations that let the gap vary over the Fermi surface, and follow the density of states away from the Fermi level. At a quarter of that temperature, the middle 90% of the states at the Fermi level have gaps of 0.038 to 0.057 meV, a spread of 39% of their mean. With a transition under 1 K, that spread is unsure, and isn't among the values.", "With an eighth of the points on the mesh for the Fermi surface, λ comes out within 1%, and the transition within 0.1 K. The full mesh's density of states is within 3% of the converged one. The phonons' own mesh wasn't refined. The phonons were calculated directly at none of the wavevectors that would double the primitive cell, so an instability there could be missed.", "The remaining notes are on the crystal's structure and ground state.", "r²SCAN puts the filled 5f levels of protactinium too high and the empty ones too low, which can close a gap. Such salts are usually insulators, so the real crystal may well have a gap.", "Spin–orbit coupling takes the ground state's density of states at the Fermi level from 0.65 to 0.87 per eV per atom. So large a change may come from a sharp peak, and is then unreliable."]}, "run_times": {"this_property": ["r²SCAN single point (3 atoms, 6×6×6 k-mesh): 4 s on 4 vCPUs (AMD EPYC).", "r²SCAN relaxation, 2 runs (3 atoms, 2 steps): 6 s (1,024 k-points) and 8 s (17×17×17 k-mesh) on 4 vCPUs (AMD EPYC).", "r²SCAN DFPT electron–phonon coupling with its ground state, Boltzmann resistivity and Eliashberg equations (3 atoms, 9×9×9 k-mesh, 3×3×3 q-mesh, 26×26×26 fine k- and q-mesh): 3.4 min on 16 vCPUs (AMD EPYC).", "Together these used 55 vCPU-minutes."]}}